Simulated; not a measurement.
{"formula": "SrIrCu2", "space_group": "R3m", "property": "orbital make-up of the electronic states", "method": {"name": "r²SCAN, with Löwdin's projections of the states", "program": "our DFT code", "known_error": "In our tests on 61 crystals, our DFT code and VASP agreed within 0.05 eV on a centre and 1 point on a share nine times in ten, but another choice of orbitals often changes a share by 10 to 60% of itself, and typically moves a centre by 0.1 eV, or by 0.3 for an early metal's d and 0.7 for a metal's p."}, "notes": ["Our DFT code projects the states on free atoms' orbitals, made orthogonal by Löwdin's method, and our own script averages over energy, so counts and shares are approximate.", "A shell's centre is the mean energy of the middle 80% of its filled states, over all its element's atoms, and its marks are the means around their 10% and 90% points. Its count includes its share of the bonds, so a formally empty shell has one too.", "Energies are from the Fermi level, and states are counted down to −12 eV. A shell may have gaps between its marks, so its centre is a mean and needn't be a level. Weight in a distant band can pull a mark far out, and the centre too.", "Densities of states are of both spins, and are converged to about 5%, except beside narrow peaks and in dips. Those at the Fermi level are averaged over about 0.1 eV, so beside a steep edge they take in its tail.", "The rest of the states lies in shells that aren't named, such as most elements' outer s, or in no orbital, as between the atoms. Most metals' empty p shells aren't projected on, so their neighbours' counts and shares take in part of that weight.", "The empty d shell of Sr is projected on for the shares, and not for the counts.", "The d shell of Sr is wide enough to take in part of the neighbours' states, so its weight at the Fermi level can be too high.", "These states are calculated without spin–orbit coupling, which would split Ir 5d."], "structure": {"cell": {"a": 4.268, "c": 15.598}, "sites": [["Sr", "3a", 0, 0, 0], ["Ir", "3a", 0, 0, 0.1876], ["Cu", "3a", 0, 0, 0.5095], ["Cu", "3a", 0, 0, 0.8173]], "relaxed_in": "r²SCAN", "starting_structure": "a calculated one from the Alexandria database"}, "values": {"filled_shells": {"Ir 5d": {"electrons_per_atom": 8.6, "centre_eV": -2.28, "lower_mark_eV": -4.5, "upper_mark_eV": -0.6}, "Cu 3d": {"electrons_per_atom": 9.7, "centre_eV": -3.01, "lower_mark_eV": -4.3, "upper_mark_eV": -1.6}}, "states_at_the_fermi_level_per_eV_per_atom": 0.43, "mean_states_per_eV_per_atom_in_ranges_from_the_fermi_level": {"−1.5 to 0 eV": 0.82, "−0.3 to 0 eV": 0.71, "0 to 0.3 eV": 0.47, "0 to 1.5 eV": 0.45}, "shares_at_the_fermi_level_percent": {"Ir 5d": 43, "Cu 3d": 24, "Sr 4d": 8, "the rest": 25}, "states_at_the_fermi_level_per_eV_per_atom_of_its_element": {"Sr 4d": 0.13, "Ir 5d": 0.75, "Cu 3d": 0.21}}, "ground_state": {"method": "r²SCAN", "program": "our DFT code", "energy_above_hull_meV_per_atom": 89, "magnetic_order": "none"}, "notes_on_the_results": {"notes": ["Within 1.5 eV of the Fermi level the density of states, per eV and atom and averaged over about 0.1 eV, is highest (1.47) at −1.25 eV. Within 1.5 eV of the Fermi level it is lowest (0.38) at +1.10 eV.", "The remaining notes are on the crystal's structure and ground state.", "Spin–orbit coupling takes the ground state's density of states at the Fermi level from 0.43 to 0.53 per eV per atom."]}, "run_times": {"this_property": ["Our DFT code, r²SCAN single point with density of states, 2 runs (4 atoms, 10×10×10 k-mesh, 18×18×18 k-mesh for the density of states): 85 to 87 s each on 4 vCPUs (Intel Xeon).", "Of these, the runs added for the analysis of the shells (methods run: r²SCAN) used 5.7 vCPU-minutes.", "Of these, the runs added for the analysis of the Fermi level (methods run: r²SCAN) used 5.8 vCPU-minutes.", "A calculation may also rest on runs that weren't added for it."]}}